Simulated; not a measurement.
{"material": "SrAlSi", "space_group": "P-6m2 (187)", "method": "Plane-wave PAW DFT in our DFT code, on a perfect, fully ordered crystal, which may really be disordered, or stable only at another pressure or temperature. The main method, r²SCAN, relaxed it at 0 K within its space group, and searched its primitive cell for a lower electronic or magnetic state. Its Fermi surface is in r²SCAN, PBEsol, LAK (the meta-GGA of Lebeda, Aschebrock and Kümmel), HSE06 and r²SCAN with spin–orbit coupling, all from that structure and any moments, with no further search. Spin–orbit coupling is left out unless it's named. The interpolated bands were cut into sheets at a row of energies, for a thermal mean at 295 K, and Chambers's formula was summed over the electrons' semiclassical orbits on them, without magnetic breakdown. Except in any section on phonons, the scattering isn't calculated. Every state is assumed to have either the same mean free path λ or the same relaxation time, whose size then cancels from the weak-field Hall coefficient.", "definitions": "The Hall tensor R is that of E = (R B) × J, and is negative for electrons. Its mean is a third of its trace. The Hall density is 1/|eR|, from that mean, and counts the carriers only for a single round pocket. ρλ is the resistivity times an equal path, and its mean is that of the mean conductivity. The Hall mobility is the size of the mean R over the mean resistivity, so in an anisotropic metal it mixes directions. It's left out where the anisotropy is extreme, or puts it above the mobility for every choice of axes. The ballistic conductance is per area of the named plane. x lies along a, y in the plane of a and b, and z at right angles to both.", "tests": "Our tests, as shares of a Hall tensor's largest component (or of 0.5e-10 m³/C, if that is more), for assumed scattering: in the main method, finer meshes and sheets moved about 4,000 metals' tensors at 0 K by a median 0.3%, about one in 100 by over 10%, and the worst by 56%. Our own sum over the triangles stands in for the orbits where the usual sheets failed, where ρλ differs over tenfold between directions, or where the tensors at 0 and 295 K lie very far apart. In PBEsol, VASP with BoltzTraP2 repeated 131 cells of up to 8 atoms within a median 2.5% for equal paths and 5% for equal times, though a tenth were over about 20% off, and the worst 73%. The finer settings moved the mean transverse magnetoresistance at 100 T nm by a median 0.3% of itself and up to 20%, where it's over 0.001%. HSE06's k-mesh is twice as coarse as the others', and neither it nor the phonons' meshes were tested.", "lab_check": "Our Hall coefficients missed their lab check, which was fixed beforehand for equal paths. In 15 nonmagnetic compounds at room temperature, two of them silicides and none an aluminide, the main method's differed from the measured ones by a median 59%, with one sign wrong, and 5 of 14 elements' signs were wrong too. For equal times the compounds' differed by 57%, with no sign wrong. With the phonons' own scattering they differed by 39%, with no sign wrong, in the 14 that gave a value. Most of the measurements are of films or were read off figures, and three doubtful ones were left out. Other studies of three of our worst misses, which we looked for only afterwards, differ from those used by up to tenfold and lie nearer to ours, so these figures may overstate our errors up to twofold.", "doubts": ["Some of these results are doubtful; see the notes after them."], "with_the_phonons'_scattering": {"method": "The linearised Boltzmann equation was solved at 295 K, at each functional's own 0 K lattice and without spin–orbit coupling, with harmonic phonons and their couplings from density-functional perturbation theory. It leaves out thermal expansion, anharmonicity, defects and all other scattering. The mean free path is ρλ over the resistivity, averaged over three axes.", "by_method": {"r²SCAN": {"Hall_coefficient_1e-10_m3_C": {"field along a": 2.25, "field along c": -2.11, "mean": 0.795}, "resistivity_uohm_cm": {"along a": 40.3, "along c": 111.0, "mean": 51.2}, "mean_free_path_nm": 3.69, "Hall_mobility_cm2_V_s": 1.6, "cell_lengths_A": [4.255, 4.255, 4.767]}, "PBEsol": {"Hall_coefficient_1e-10_m3_C": {"field along a": 1.05, "field along c": -2.42, "mean": -0.105}, "resistivity_uohm_cm": {"along a": 36.7, "along c": 101.0, "mean": 46.6}, "mean_free_path_nm": 3.78, "cell_lengths_A": [4.241, 4.241, 4.64]}, "RPBE": {"Hall_coefficient_1e-10_m3_C": {"field along a": 1.6, "field along c": -2.28, "mean": 0.308}, "resistivity_uohm_cm": {"along a": 46.8, "along c": 123.0, "mean": 58.9}, "mean_free_path_nm": 3.14, "Hall_mobility_cm2_V_s": 0.52, "cell_lengths_A": [4.298, 4.298, 4.825]}}, "the_resistivity's_lab_check": "This method missed its lab check. At room temperature the main method differed from the measured phonon-limited resistivities of 10 compounds by a factor of 1.6 on average (7 too low). Studies of one compound can differ by 70%. It differed from 16 less certain values, most of which include defects' resistance, by a factor of 1.9 on average (15 too low).", "notes_on_the_results": {"doubts": ["With the phonons' scattering, the methods disagree on the mean Hall coefficient's sign."]}}, "Hall_coefficient_at_295_K_for_assumed_scattering_1e-10_m3_C": {"r²SCAN": {"equal_mean_free_paths": {"field along a": 0.511, "field along c": -2.67, "mean": -0.551}, "equal_relaxation_times": {"field along a": 1.47, "field along c": -0.365, "mean": 0.86}}, "PBEsol": {"equal_mean_free_paths": {"field along a": -0.533, "field along c": -1.76, "mean": -0.944}, "equal_relaxation_times": {"field along a": 0.587, "field along c": -0.386, "mean": 0.263}}, "LAK": {"equal_mean_free_paths": {"field along a": 1.05, "field along c": -2.84, "mean": -0.247}, "equal_relaxation_times": {"field along a": 1.74, "field along c": -0.126, "mean": 1.12}}, "HSE06": {"equal_mean_free_paths": {"field along a": 0.242, "field along c": -2.76, "mean": -0.757}, "equal_relaxation_times": {"field along a": 1.0, "field along c": -0.061, "mean": 0.648}}, "r²SCAN with spin–orbit coupling": {"equal_mean_free_paths": {"field along a": 0.511, "field along c": -2.67, "mean": -0.551}, "equal_relaxation_times": {"field along a": 1.47, "field along c": -0.363, "mean": 0.861}}}, "its_mean_for_equal_paths": {"sign": "All 5 methods with a value have it negative, though they share that assumption.", "range_across_methods_1e-10_m3_C": 0.697, "as_percent_of_their_mean_size": 110.0, "equal_times_give_the_opposite_sign_in": ["r²SCAN", "PBEsol", "LAK", "HSE06", "r²SCAN with spin–orbit coupling"]}, "by_band_in_r²SCAN_for_equal_paths": {"about": "The bands near the Fermi level, upwards in energy, but for those with next to no part. Two that a screw axis sticks together on a face of the zone count as one.", "bands": [{"percent_of_the_conductivity": 100.0, "part_of_the_mean_Hall_coefficient_1e-10_m3_C": -0.551}]}, "magnetoresistance": {"about": "The rise of the resistivity in a field, in % and to no finer than 0.001, for equal paths. It depends only on the field times the path. A mean is over fields and currents along x, y and z. These values have no lab check.", "transverse_mean": {"r²SCAN": {"100 T nm": 0.48, "1000 T nm": 24.0}, "PBEsol": {"100 T nm": 0.49, "1000 T nm": 23.0}, "LAK": {"100 T nm": 0.47, "1000 T nm": 24.0}, "HSE06": {"100 T nm": 0.48, "1000 T nm": 24.0}, "r²SCAN with spin–orbit coupling": {"100 T nm": 0.48, "1000 T nm": 24.0}}, "longitudinal_mean": {"r²SCAN": {"100 T nm": 0.24, "1000 T nm": 12.0}, "PBEsol": {"100 T nm": 0.29, "1000 T nm": 14.0}, "LAK": {"100 T nm": 0.22, "1000 T nm": 12.0}, "HSE06": {"100 T nm": 0.23, "1000 T nm": 12.0}, "r²SCAN with spin–orbit coupling": {"100 T nm": 0.24, "1000 T nm": 12.0}}, "in_r²SCAN_at_100_T_nm": {"field along x": {"current along x": 0.2, "current along y": 0.26, "current along z": 0.61}, "field along y": {"current along x": 0.26, "current along y": 0.21, "current along z": 0.61}, "field along z": {"current along x": 0.58, "current along y": 0.58, "current along z": 0.3}}}, "Fermi_surface": {"r²SCAN": {"rho_lambda_1e-16_ohm_m2": {"along a": 17.1, "along c": 28.7, "mean": 19.8}, "mean_speed_1e5_m_s": 6.42, "ballistic_conductance_1e15_S_m2": {"(0001)": 0.282, "(10-10)": 0.414, "(11-20)": 0.41, "(10-11)": 0.379}}, "PBEsol": {"rho_lambda_1e-16_ohm_m2": {"along a": 16.4, "along c": 24.8, "mean": 18.5}, "mean_speed_1e5_m_s": 6.07, "ballistic_conductance_1e15_S_m2": {"(0001)": 0.313, "(10-10)": 0.434, "(11-20)": 0.431, "(10-11)": 0.408}}, "LAK": {"rho_lambda_1e-16_ohm_m2": {"along a": 17.8, "along c": 29.5, "mean": 20.5}, "mean_speed_1e5_m_s": 6.43, "ballistic_conductance_1e15_S_m2": {"(0001)": 0.276, "(10-10)": 0.399, "(11-20)": 0.395, "(10-11)": 0.365}}, "HSE06": {"rho_lambda_1e-16_ohm_m2": {"along a": 17.6, "along c": 26.9, "mean": 19.9}, "mean_speed_1e5_m_s": 7.06, "ballistic_conductance_1e15_S_m2": {"(0001)": 0.295, "(10-10)": 0.407, "(11-20)": 0.403, "(10-11)": 0.378}}, "r²SCAN with spin–orbit coupling": {"rho_lambda_1e-16_ohm_m2": {"along a": 17.1, "along c": 28.7, "mean": 19.8}, "mean_speed_1e5_m_s": 6.42, "ballistic_conductance_1e15_S_m2": {"(0001)": 0.282, "(10-10)": 0.414, "(11-20)": 0.41, "(10-11)": 0.379}}}, "at_0_K": {"Hall_coefficient_1e-10_m3_C": {"r²SCAN": {"equal_mean_free_paths": {"field along a": 0.576, "field along c": -2.74, "mean": -0.53}, "equal_relaxation_times": {"field along a": 1.47, "field along c": -0.42, "mean": 0.839}}}, "largest_change_of_a_component_with_finer_meshes_and_sheets_in_r²SCAN": {"equal_mean_free_paths": {"1e-10_m3_C": 0.003, "percent_of_the_largest_component": 0.1}, "equal_relaxation_times": {"1e-10_m3_C": 0.002, "percent_of_the_largest_component": 0.1}}}, "copper_calculated_likewise": {"Hall_coefficient_at_295_K_1e-10_m3_C": {"with_the_phonons'_scattering": {"r²SCAN": -0.399, "PBEsol": -0.389, "RPBE": -0.477}, "equal_mean_free_paths": {"r²SCAN": -0.357, "PBEsol": -0.358, "LAK": -0.35, "HSE06": -0.375}, "equal_relaxation_times": {"r²SCAN": -0.452, "PBEsol": -0.453, "LAK": -0.444, "HSE06": -0.472}}, "transverse_magnetoresistance_at_100_T_nm_percent": {"r²SCAN": 0.027, "PBEsol": 0.027, "LAK": 0.027, "HSE06": 0.028}}, "structure_in_r²SCAN": {"conventional_cell": {"lengths_A": [4.2551, 4.2551, 4.7674], "angles_deg": [90.0, 90.0, 120.0]}, "primitive_vectors_A": [[4.2551, 0.0, 0.0], [-2.1275, 3.685, 0.0], [0.0, 0.0, 4.7674]], "fractional_sites": [["Sr", 0.0, 0.0, 0.0], ["Al", 0.3333, 0.6667, 0.5], ["Si", 0.6667, 0.3333, 0.5]]}, "notes_on_the_results": {"doubts": ["The mean Hall coefficient's sign depends on the scattering: r²SCAN's for equal paths is the opposite of that for equal times and the phonons' own scattering in r²SCAN and RPBE, and so may be wrong."]}, "run_times": ["r²SCAN relaxation of the crystal, with a search for lower electronic states, in our DFT code (3 atoms): 70 s on 32 vCPUs (Intel Xeon).", "r²SCAN Fermi sheets at 295 K, with their orbits in a magnetic field, in our DFT code (3 atoms): 20 s on 16 vCPUs (AMD EPYC).", "r²SCAN Fermi sheets at 0 K, with their orbits in a magnetic field, in our DFT code, 2 runs (3 atoms): 9 to 12 s each on 16 vCPUs (AMD EPYC, Intel Xeon).", "PBEsol Fermi sheets at 295 K, with their orbits in a magnetic field, in our DFT code (3 atoms): 21 s on 16 vCPUs (Intel Xeon).", "LAK Fermi sheets at 295 K, with their orbits in a magnetic field, in our DFT code (3 atoms): 23 s on 16 vCPUs (Intel Xeon).", "HSE06 Fermi sheets at 295 K, with their orbits in a magnetic field, in our DFT code (3 atoms): 42 s on 16 vCPUs (Intel Xeon).", "r²SCAN with spin–orbit coupling Fermi sheets at 295 K, with their orbits in a magnetic field, in our DFT code (3 atoms): 78 s on 16 vCPUs (Intel Xeon).", "r²SCAN phonons and their Hall coefficient, in our DFT code (3 atoms): 172 s on 32 vCPUs (AMD EPYC).", "PBEsol relaxation of the crystal, with a search for lower electronic states, in our DFT code (3 atoms): 21 s on 32 vCPUs (AMD EPYC).", "PBEsol phonons and their Hall coefficient, in our DFT code (3 atoms): 144 s on 32 vCPUs (AMD EPYC).", "RPBE relaxation of the crystal, with a search for lower electronic states, in our DFT code (3 atoms): 22 s on 32 vCPUs (AMD EPYC).", "RPBE phonons and their Hall coefficient, in our DFT code (3 atoms): 341 s on 32 vCPUs (AMD EPYC)."]}